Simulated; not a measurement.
{"material": "amorphous SiO₂/largely crystalline HfO₂ with an oxide layer of 50% La and 50% Zr, at 3.6×10¹⁴ cations/cm²", "family": "thinner and thicker dipole layers between amorphous silica and largely crystalline hafnia", "design": {"dopant": "La", "codopant": "Zr", "share": 50, "cations": 4}, "added_cations_1e14_per_cm2": {"La": 1.81, "Zr": 1.81}, "method": "Learned potentials made this structure. NEP89 quenched the two films, and PET-MAD relaxed them, and then, with every mass set to 25 u, melted the middle of the stack at 5000 K, held it at 3200 K for 4.5 ps, cooled it to 1400 K in 9 ps and then to 100 K, and relaxed it. r²SCAN at 500 eV (PAW, Γ point, dipole correction) then relaxed it for up to 12 steps, towards 0.12 eV/Å. Atoms tagged 0 stayed where the potentials put them, and those tagged 2 moved as one body. The undoped stacks' and crystalline oxides' values were calculated beforehand in the DFT code, with the same PAW files. A threshold shift is the vacuum step of a blank, which is the same stack with a layer of HfO₂, less this stack's. The blank's layer has as many cations as this one. What HSE06 adds to the blank is taken from a blank with eight. No cell was tested for whether bonds still join the silica to the hafnia.", "check_against_measurements": "At this dose the method failed its check. With La, Al and Y, mean shifts from the blank were 0.165 V off, where predicting no shift gives 0.166, though the three came out in the measured order. From the stack with no layer, which wasn't the check's zero, they were 0.05 V off. The measured values were interpolated or scaled from other doses, and the other elements and quantities are unchecked at this one. Measured with La alone, in other stacks: −55 mV for each 10¹⁴/cm² (Suarez-Segovia et al., IEEE Electron Device Letters), and −0.35 V from a cap of unknown dose (Sato et al., VLSI Symposium 2008). No measured shift was compared for Zr.", "limits": "There is no silicon channel, gate metal or fixed charge, and the layer was put at the interface by hand. The potentials have no explicit long-range electrostatics. PET-MAD's energies favour large dipoles more than r²SCAN's do, so it probably exaggerates differences between layers. The slab's free faces can set its gap. The melt's height is fixed by an assumed volume for each oxide, which the added thickness mostly repeats.", "note": "This is one small glass. Its step scatters from glass to glass by 0.6 to 1.2 V, depending on the layer, so only the mean of many is a prediction. A state's shares are as the DFT code divides it among the atoms, and another division would give other shares.", "zero_of_the_shifts": "The blank only adds HfO₂ to HfO₂, which should shift nothing, yet its vacuum step lies 0.21 ± 0.05 V from that of the stack with no layer, for an unknown cause. So the zero of these shifts is unsure by about that much, and those from the blank were mostly more negative than the measured ones.", "threshold_shift_of_all_cells_V": {"mean": -0.257, "standard_error": 0.071, "cells": 127, "mean_from_the_stack_with_no_layer": -0.046}, "r2SCAN": {"vacuum_step_hafnia_less_silica_eV": -1.469, "slab_gap_eV": 4.324, "highest_filled_state_shares": {"O": 0.95, "Si": 0.0, "Hf": 0.03, "Zr": 0.0, "La": 0.01}, "lowest_empty_state_shares": {"O": 0.39, "Si": 0.0, "Hf": 0.6, "Zr": 0.0, "La": 0.0}, "threshold_shift_V": 0.511, "largest_force_left_eV_per_angstrom": 0.119, "dopants": {"La": {"effective_coordination_number": 5.59, "oxygen_bond_angstrom": 2.434, "share_of_its_oxygens_on_Si": 0.33, "share_of_its_oxygens_on_Hf": 0.75}, "Zr": {"effective_coordination_number": 5.23, "oxygen_bond_angstrom": 2.101, "share_of_its_oxygens_on_Si": 0.5, "share_of_its_oxygens_on_Hf": 0.67}}, "Si_O_Si_bridges": 41, "oxygens_on_one_Si": 14, "O_O_bonds": 0}, "structure_from_the_learned_potentials": {"cell_angstrom": [10.5, 10.5, 28.0], "elements": "O O O Si O O Si Si O O O O O O Si O O Si Si O O O Si O O Si Si Si Si O O O Si Si O O O O O O O O O Si O Si O O O O O O Si Si Si O Si O Si O Si O O Si O Si Si O O O O O O O Hf O O O Hf O O O Hf O O O O Hf Hf Hf O Hf Hf Hf O Hf Hf O Hf O Hf Hf O O O Hf Hf O O O O O Hf O O O Hf O O O Hf Hf O Hf O Hf Hf O O O O O O O O O Hf O O O O O O O O O O Zr Zr O O O La O La", "tags": "00101011101100111000011000001111010101111000110011001100011111110000110021212221121112122211212111211121221221111212221222212111111222112222121211111111111", "positions_angstrom": [[1.993, 1.491, 8.998], [4.124, 2.274, 7.601], [1.339, 10.06, 11.983], [9.264, 4.665, 6.076], [1.285, 1.477, 13.917], [5.684, 2.677, 5.569], [4.625, 10.01, 9.674], [3.675, 4.178, 11.264], [8.292, 0.702, 10.529], [8.797, 4.752, 7.631], [8.564, 8.794, 10.11], [0.954, 5.906, 10.06], [2.145, 7.383, 8.061], [10.11, 0.345, 8.753], [6.355, 5.428, 10.737], [9.989, 9.969, 14.002], [3.362, 3.609, 9.822], [0.971, 0.713, 7.99], [4.201, 2.12, 5.995], [4.209, 0.537, 5.633], [8.827, 8.846, 6.086], [4.106, 2.868, 12.185], [8.736, 10.216, 9.334], [0.707, 1.694, 6.707], [6.186, 9.282, 6.065], [2.077, 8.446, 6.828], [9.853, 7.606, 6.396], [4.667, 9.713, 6.454], [4.987, 1.513, 11.704], [7.46, 8.725, 12.526], [4.111, 1.335, 14.994], [6.686, 4.745, 9.283], [0.854, 7.152, 9.025], [10.01, 5.851, 14.141], [7.365, 2.613, 7.7], [4.754, 5.339, 11.049], [4.688, 10.034, 8.042], [3.316, 9.269, 10.297], [2.126, 7.454, 11.889], [0.824, 8.492, 9.961], [6.492, 2.145, 11.653], [10.065, 7.369, 8.022], [2.804, 2.816, 5.422], [7.881, 3.848, 8.618], [4.6, 1.066, 10.19], [8.08, 2.162, 11.132], [1.689, 9.894, 7.433], [1.978, 3.761, 7.699], [0.04, 5.874, 12.574], [6.796, 6.957, 10.638], [3.549, 8.567, 6.153], [7.71, 10.076, 8.089], [1.939, 8.875, 11.067], [1.348, 6.036, 11.662], [2.926, 2.761, 8.568], [8.186, 3.61, 5.403], [1.425, 3.113, 6.314], [5.953, 9.351, 10.33], [1.02, 10.426, 13.561], [8.784, 2.546, 12.521], [7.186, 8.477, 10.922], [0.697, 5.111, 14.981], [7.026, 4.768, 12.021], [5.526, 6.846, 15.27], [9.304, 6.249, 5.66], [7.235, 2.443, 6.078], [7.643, 9.903, 6.479], [7.726, 0.898, 5.787], [8.55, 3.18, 9.941], [2.379, 4.796, 12.038], [0.268, 4.088, 5.743], [0.856, 7.983, 5.844], [8.588, 4.933, 22.544], [9.804, 8.472, 18.982], [2.044, 3.18, 22.168], [6.771, 0.126, 17.663], [8.586, 1.434, 22.54], [0.573, 10.181, 20.783], [9.959, 8.43, 21.069], [4.34, 1.412, 18.862], [4.613, 8.509, 18.875], [0.571, 3.182, 20.781], [5.727, 1.44, 16.295], [9.574, 7.415, 14.457], [9.745, 3.231, 16.968], [3.296, 10.188, 20.585], [4.331, 3.172, 16.757], [2.045, 10.181, 22.17], [2.045, 6.68, 22.164], [7.296, 6.681, 22.172], [2.118, 8.41, 18.393], [0.678, 4.959, 17.08], [4.711, 8.433, 21.067], [3.053, 10.247, 18.408], [3.339, 8.433, 22.536], [8.532, 10.037, 18.477], [5.87, 8.826, 17.206], [6.747, 2.826, 17.586], [7.292, 3.18, 22.169], [4.274, 9.974, 16.703], [8.458, 3.372, 18.452], [3.214, 6.71, 18.353], [0.896, 1.432, 22.596], [7.393, 8.245, 18.364], [3.339, 4.93, 22.535], [9.959, 1.431, 21.069], [0.414, 1.46, 17.32], [6.148, 8.435, 22.597], [5.821, 3.18, 20.779], [6.348, 10.102, 15.136], [9.442, 1.454, 18.893], [1.741, 1.51, 18.851], [3.08, 3.082, 18.454], [3.298, 6.683, 20.581], [6.936, 7.656, 15.605], [5.823, 6.683, 20.782], [4.706, 1.43, 21.069], [0.898, 4.934, 22.594], [9.944, 6.582, 16.976], [8.547, 10.181, 20.586], [7.294, 10.181, 22.169], [9.957, 4.932, 21.069], [8.589, 8.431, 22.542], [4.242, 9.908, 14.408], [0.898, 8.428, 22.595], [7.516, 3.669, 13.58], [8.73, 6.731, 18.498], [1.732, 3.052, 16.756], [7.413, 5.215, 18.074], [4.944, 6.797, 16.887], [4.708, 0.251, 12.653], [8.546, 6.681, 20.586], [0.573, 6.68, 20.775], [6.147, 4.931, 22.594], [6.655, 2.531, 14.944], [2.039, 4.9, 18.636], [4.71, 4.931, 21.065], [6.145, 1.43, 22.595], [3.292, 3.177, 20.582], [3.338, 1.433, 22.544], [4.572, 4.889, 18.817], [8.543, 3.185, 20.585], [1.743, 0.051, 16.846], [5.825, 10.182, 20.776], [9.806, 4.923, 18.965], [8.699, 4.946, 14.381], [2.185, 9.515, 14.337], [8.208, 8.966, 14.29], [5.716, 4.605, 17.132], [9.619, 10.311, 16.843], [5.716, 5.257, 15.049], [2.156, 6.431, 16.683], [2.687, 3.059, 14.565], [4.611, 7.846, 14.427], [0.88, 8.448, 16.285]]}, "structure_after_r2SCAN": {"cell_angstrom": [10.5, 10.5, 28.0], "elements": "O O O Si O O Si Si O O O O O O Si O O Si Si O O O Si O O Si Si Si Si O O O Si Si O O O O O O O O O Si O Si O O O O O O Si Si Si O Si O Si O Si O O Si O Si Si O O O O O O O Hf O O O Hf O O O Hf O O O O Hf Hf Hf O Hf Hf Hf O Hf Hf O Hf O Hf Hf O O O Hf Hf O O O O O Hf O O O Hf O O O Hf Hf O Hf O Hf Hf O O O O O O O O O Hf O O O O O O O O O O Zr Zr O O O La O La", "tags": "00101011101100111000011000001111010101111000110011001100011111110000110021212221121112122211212111211121221221111212221222212111111222112222121211111111111", "positions_angstrom": [[1.993, 1.491, 8.998], [4.124, 2.274, 7.601], [1.615, 10.128, 11.884], [9.264, 4.665, 6.076], [1.651, 1.59, 13.82], [5.684, 2.677, 5.569], [4.681, 9.977, 9.66], [3.771, 4.202, 11.202], [8.363, 0.736, 10.556], [8.797, 4.752, 7.631], [8.637, 8.811, 10.068], [1.009, 5.887, 10.02], [2.145, 7.383, 8.061], [10.11, 0.345, 8.753], [6.451, 5.47, 10.751], [10.382, 10.068, 13.911], [3.444, 3.643, 9.768], [0.971, 0.713, 7.99], [4.201, 2.12, 5.995], [4.209, 0.537, 5.633], [8.827, 8.846, 6.086], [4.205, 2.891, 12.113], [8.738, 10.252, 9.333], [0.707, 1.694, 6.707], [6.186, 9.282, 6.065], [2.077, 8.446, 6.828], [9.853, 7.606, 6.396], [4.667, 9.713, 6.454], [5.107, 1.584, 11.557], [7.646, 8.764, 12.472], [4.556, 1.488, 14.97], [6.721, 4.756, 9.303], [0.854, 7.152, 9.025], [10.328, 5.942, 14.109], [7.365, 2.613, 7.7], [4.856, 5.356, 11.076], [4.688, 10.034, 8.042], [3.448, 9.111, 10.247], [2.188, 7.433, 11.882], [0.875, 8.481, 9.98], [6.505, 2.316, 11.278], [10.065, 7.369, 8.022], [2.804, 2.816, 5.422], [7.881, 3.848, 8.618], [4.522, 1.025, 10.159], [8.132, 2.235, 11.089], [1.689, 9.894, 7.433], [1.978, 3.761, 7.699], [0.124, 5.819, 12.495], [6.827, 7.011, 10.607], [3.549, 8.567, 6.153], [7.71, 10.076, 8.089], [2.056, 8.838, 11.027], [1.433, 6.013, 11.605], [2.926, 2.761, 8.568], [8.186, 3.61, 5.403], [1.425, 3.113, 6.314], [6.058, 9.423, 10.316], [1.392, 10.538, 13.458], [8.709, 2.578, 12.547], [7.273, 8.511, 10.896], [1.107, 5.241, 14.848], [7.198, 4.876, 12.024], [5.963, 6.958, 15.058], [9.304, 6.249, 5.66], [7.235, 2.443, 6.078], [7.643, 9.903, 6.479], [7.726, 0.898, 5.787], [8.664, 3.216, 9.896], [2.48, 4.794, 11.989], [0.268, 4.088, 5.743], [0.856, 7.983, 5.844], [9.224, 5.082, 22.357], [10.364, 8.617, 18.793], [2.68, 3.329, 21.981], [7.265, 0.23, 17.561], [9.222, 1.583, 22.353], [1.208, 10.33, 20.596], [10.594, 8.58, 20.882], [4.921, 1.543, 18.487], [5.205, 8.606, 18.695], [1.206, 3.332, 20.594], [6.033, 1.586, 16.472], [9.984, 7.529, 14.354], [10.231, 3.337, 16.793], [3.931, 10.337, 20.398], [4.754, 3.409, 16.635], [2.68, 10.33, 21.983], [2.68, 6.829, 21.977], [7.931, 6.83, 21.985], [2.686, 8.514, 18.235], [1.21, 5.109, 16.95], [5.346, 8.582, 20.88], [3.55, 10.349, 18.249], [3.974, 8.582, 22.349], [9.066, 10.175, 18.303], [6.421, 8.928, 16.98], [7.186, 2.948, 17.7], [7.927, 3.33, 21.982], [4.777, 10.078, 16.572], [8.988, 3.515, 18.29], [3.815, 6.818, 18.173], [1.532, 1.581, 22.409], [7.983, 8.367, 18.069], [3.975, 5.08, 22.348], [10.594, 1.58, 20.882], [0.928, 1.595, 17.173], [6.783, 8.584, 22.41], [6.456, 3.329, 20.592], [6.834, 10.164, 15.046], [10.014, 1.588, 18.737], [2.304, 1.646, 18.705], [3.587, 3.268, 18.31], [3.933, 6.832, 20.394], [7.397, 7.715, 15.381], [6.459, 6.832, 20.595], [5.342, 1.58, 20.882], [1.533, 5.083, 22.407], [10.481, 6.722, 16.807], [9.182, 10.331, 20.398], [7.93, 10.33, 21.982], [10.592, 5.081, 20.882], [9.225, 8.58, 22.355], [4.665, 10.066, 14.352], [1.534, 8.578, 22.408], [7.72, 3.92, 13.674], [9.278, 6.863, 18.322], [2.212, 3.215, 16.648], [8.008, 5.345, 17.795], [5.468, 6.863, 16.684], [5.065, 0.384, 12.599], [9.181, 6.83, 20.399], [1.209, 6.83, 20.588], [6.782, 5.08, 22.406], [6.958, 2.925, 15.214], [2.593, 5.062, 18.518], [5.345, 5.08, 20.878], [6.78, 1.58, 22.408], [3.928, 3.326, 20.395], [3.973, 1.582, 22.358], [5.184, 5.045, 18.646], [9.178, 3.334, 20.398], [2.25, 0.169, 16.714], [6.461, 10.331, 20.589], [10.387, 5.061, 18.78], [9.033, 5.054, 14.471], [2.609, 9.667, 14.206], [8.579, 9.086, 14.145], [6.302, 4.678, 16.878], [10.132, 10.473, 16.687], [6.154, 5.381, 14.758], [2.692, 6.532, 16.524], [3.066, 3.182, 14.438], [5.017, 7.996, 14.312], [1.367, 8.562, 16.135]]}, "run_times": ["melt and quench of 2 cells with the learned potential PET-MAD, 64 runs (155 atoms): 3,767 to 5,596 s each on 4 vCPUs (AMD EPYC, Intel Xeon).", "r²SCAN relaxation, 128 runs (155 atoms): 109 to 782 s each on 16 vCPUs (AMD EPYC, Intel Xeon).", "HSE06 single point, 3 runs (155 atoms): 532 to 714 s each on 16 vCPUs (AMD EPYC, Intel Xeon)."]}